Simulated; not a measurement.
{"material": "amorphous SiO₂/largely crystalline HfO₂ with an oxide layer of 75% Sn and 25% Mg", "family": "dipole layers between amorphous silica and largely crystalline hafnia", "design": {"dopant": "Sn", "codopant": "Mg", "share": 25}, "added_cations_1e14_per_cm2": {"Mg": 1.81, "Sn": 5.44}, "method": "Learned potentials made this structure. NEP89 quenched the two films, and PET-MAD relaxed them, and then, with every mass set to 25 u, melted the middle of the stack at 5000 K, held it at 3200 K for 4.5 ps, cooled it to 1400 K in 9 ps and then to 100 K, and relaxed it. r²SCAN at 500 eV (PAW, Γ point, dipole correction) then relaxed it for up to 12 steps, towards 0.12 eV/Å. Atoms tagged 0 stayed where the potentials put them, and those tagged 2 moved as one body. The undoped stacks' and crystalline oxides' values were calculated beforehand in the DFT code, with the same PAW files. A threshold shift is the vacuum step of a blank, which is the same stack with a layer of HfO₂, less this stack's.", "check_against_measurements": "This method missed its check: for six elements, differences between mean shifts were 0.32 V off, where 0.25 was allowed and predicting no change gives 0.44. That supports a large change's direction, and not its size. The other quantities are unchecked. No measured shift was compared for Sn.", "limits": "There is no silicon channel, gate metal or fixed charge, and the layer was put at the interface by hand. The potentials have no explicit long-range electrostatics. PET-MAD's energies favour large dipoles more than r²SCAN's do, so it probably exaggerates differences between layers. The slab's free faces can set its gap. The melt's height is fixed by an assumed volume for each oxide, which the added thickness mostly repeats.", "note": "This is one small glass. Its step scatters from glass to glass by 0.6 to 1.2 V, depending on the layer, so only the mean of many is a prediction. A state's shares are as the DFT code divides it among the atoms, and another division would give other shares.", "zero_of_the_shifts": "The blank only adds HfO₂ to HfO₂, which should shift nothing, yet its vacuum step lies 0.26 ± 0.05 V from that of the stack with no layer, for an unknown cause. So the zero of these shifts is unsure by about that much, and those from the blank were mostly more negative than the measured ones. This layer's mean shift is negative from the blank and positive from the stack with no layer, so the calculation doesn't show which way it moves a threshold.", "threshold_shift_of_all_cells_V": {"mean": -0.098, "standard_error": 0.077, "cells": 116, "mean_from_the_stack_with_no_layer": 0.179}, "r2SCAN": {"vacuum_step_hafnia_less_silica_eV": -1.753, "slab_gap_eV": 2.952, "highest_filled_state_shares": {"O": 0.94, "Si": 0.0, "Hf": 0.03, "Mg": 0.01, "Sn": 0.02}, "lowest_empty_state_shares": {"O": 0.59, "Si": 0.03, "Hf": 0.03, "Mg": 0.0, "Sn": 0.35}, "threshold_shift_V": -0.191, "largest_force_left_eV_per_angstrom": 0.114, "dopants": {"Mg": {"effective_coordination_number": 4.59, "oxygen_bond_angstrom": 2.06, "share_of_its_oxygens_on_Si": 0.3, "share_of_its_oxygens_on_Hf": 0.7}, "Sn": {"effective_coordination_number": 4.49, "oxygen_bond_angstrom": 2.002, "share_of_its_oxygens_on_Si": 0.5, "share_of_its_oxygens_on_Hf": 0.41}}, "Si_O_Si_bridges": 41, "oxygens_on_one_Si": 14, "O_O_bonds": 0}, "structure_from_the_learned_potentials": {"cell_angstrom": [10.5, 10.5, 29.0], "elements": "O O O O O Si Si O Si Si Si Si O O O O O O Si O O O Si O Si Si O Si Si O O O O O O Si O O O O Si O O O O Si Si Si O O O Si Si Si O O O O O O O Si O O O Si O O Si Si O O Hf Hf O Hf Hf O Hf O O O O O Hf O O O O Hf O O Hf Hf Hf Hf Hf O Hf O O Hf Hf O O O O O O O O Hf O O Hf O Hf O O O O O Hf O O Hf O O O O O Hf O O O O Hf O Hf O O O Hf O O O Mg O O O O O Sn O O Sn O Sn O Sn O Sn Sn Mg O O", "tags": "1110001010101101001111000100110001011100111010110101001111011100011100002121211222111211111221211111222121112222222222212111111221222111211212221111111111111111111111", "positions_angstrom": [[7.811, 0.19, 10.356], [1.618, 7.505, 10.039], [1.733, 7.778, 14.707], [3.056, 2.138, 5.281], [9.836, 2.84, 7.574], [6.588, 8.017, 8.53], [8.135, 3.901, 12.095], [6.633, 6.939, 7.326], [2.918, 8.239, 9.398], [5.746, 5.693, 6.838], [5.32, 3.506, 11.253], [9.728, 3.36, 6.019], [10.004, 9.302, 10.12], [5.691, 10.063, 11.878], [7.892, 8.933, 8.376], [3.292, 0.539, 12.025], [4.562, 0.267, 6.448], [6.863, 2.815, 7.514], [6.36, 6.245, 11.215], [2.804, 2.222, 14.234], [0.287, 9.843, 12.937], [6.521, 7.184, 9.904], [1.737, 2.535, 6.114], [1.404, 1.349, 7.191], [3.181, 6.99, 6.694], [0.747, 6.118, 10.044], [0.522, 5.616, 8.523], [4.098, 9.515, 7.315], [3.024, 7.395, 13.727], [3.797, 8.702, 10.671], [2.936, 9.624, 8.466], [5.341, 8.984, 8.204], [10.031, 4.957, 6.144], [1.458, 2.556, 12.059], [1.696, 6.51, 6.293], [0.472, 3.089, 10.847], [3.701, 8.814, 13.291], [0.939, 4.645, 14.163], [3.284, 7.019, 8.328], [5.412, 4.876, 8.2], [4.134, 9.616, 11.974], [0.562, 2.01, 9.648], [6.722, 3.087, 11.955], [1.871, 3.975, 6.883], [3.943, 3.145, 12.072], [6.883, 3.196, 5.919], [8.873, 2.94, 14.961], [2.907, 1.966, 12.642], [3.531, 8.483, 6.192], [10.29, 2.031, 14.763], [0.426, 2.668, 5.159], [5.234, 5.612, 15.268], [5.512, 3.273, 8.314], [0.095, 1.511, 8.146], [9.412, 3.329, 11.228], [7.736, 5.404, 11.594], [1.205, 4.613, 10.715], [10.038, 6.572, 10.994], [6.562, 4.777, 5.789], [5.986, 7.165, 12.452], [6.821, 8.836, 14.96], [8.808, 9.943, 9.259], [9.449, 0.382, 8.048], [4.343, 6.039, 6.114], [8.344, 2.953, 5.311], [7.302, 10.202, 11.833], [5.359, 2.759, 9.822], [6.734, 5.727, 14.631], [0.892, 5.282, 6.984], [4.426, 1.811, 6.072], [4.299, 2.592, 7.495], [5.72, 2.302, 5.224], [7.4, 1.773, 23.411], [0.56, 2.783, 19.722], [2.147, 0.63, 23.831], [0.557, 8.148, 19.661], [3.899, 1.78, 23.411], [5.666, 9.564, 20.214], [9.074, 10.328, 18.041], [2.144, 5.883, 23.839], [0.396, 3.033, 21.832], [9.147, 8.323, 23.78], [9.033, 10.28, 15.948], [0.072, 1.226, 18.512], [4.071, 2.873, 19.582], [5.652, 0.629, 23.834], [9.499, 3.903, 16.125], [1.702, 5.377, 16.455], [4.113, 6.514, 14.536], [7.316, 2.887, 19.703], [7.898, 1.296, 18.704], [0.394, 5.558, 22.024], [3.895, 7.033, 23.408], [1.952, 0.336, 17.914], [9.148, 9.691, 22.302], [5.852, 5.514, 18.484], [7.203, 8.235, 19.652], [5.728, 4.286, 20.2], [9.191, 5.233, 17.913], [1.617, 10.488, 15.986], [9.145, 5.881, 23.841], [0.396, 1.776, 23.412], [5.648, 9.694, 22.306], [5.64, 1.752, 20.102], [5.647, 5.885, 23.838], [4.744, 4.064, 15.249], [5.374, 7.18, 19.499], [2.044, 4.225, 20.186], [7.399, 0.308, 22.013], [5.646, 3.071, 23.786], [9.148, 3.068, 23.794], [2.146, 9.697, 22.302], [2.144, 8.324, 23.774], [0.396, 8.284, 21.821], [7.398, 7.03, 23.411], [0.396, 0.311, 22.016], [9.146, 4.44, 22.319], [7.406, 3.031, 21.832], [5.643, 8.326, 23.78], [9.481, 7.26, 13.686], [3.898, 8.285, 21.822], [3.912, 4.626, 18.43], [2.043, 5.407, 18.451], [0.455, 9.273, 18.044], [0.512, 3.925, 18.058], [1.072, 3.482, 15.882], [7.8, 6.515, 18.825], [7.402, 8.28, 21.824], [3.896, 5.557, 22.025], [7.376, 4.15, 18.079], [3.9, 0.311, 22.018], [5.647, 4.445, 22.316], [2.149, 3.071, 23.786], [2.41, 2.299, 16.821], [9.202, 3.803, 20.08], [8.611, 3.803, 13.624], [0.395, 7.032, 23.408], [2.472, 7.241, 19.111], [3.885, 8.613, 19.666], [9.146, 0.624, 23.832], [9.152, 9.161, 19.976], [7.399, 5.557, 22.024], [2.144, 4.444, 22.315], [3.899, 3.033, 21.829], [5.377, 6.203, 16.758], [9.536, 6.526, 16.457], [2.144, 4.696, 12.584], [2.38, 1.735, 19.494], [7.234, 9.404, 18.064], [8.01, 8.727, 12.12], [3.797, 9.974, 18.216], [2.454, 6.537, 12.51], [0.155, 10.498, 14.759], [2.066, 9.501, 20.214], [7.789, 0.614, 13.079], [9.982, 8.342, 11.888], [7.62, 2.115, 15.484], [4.257, 2.275, 15.883], [4.917, 2.127, 17.784], [7.412, 7.395, 13.822], [5.187, 0.694, 15.204], [7.093, 0.269, 14.934], [0.369, 6.405, 15.02], [5.796, 0.428, 18.577], [0.102, 6.292, 19.062], [5.218, 5.101, 11.014]]}, "structure_after_r2SCAN": {"cell_angstrom": [10.5, 10.5, 29.0], "elements": "O O O O O Si Si O Si Si Si Si O O O O O O Si O O O Si O Si Si O Si Si O O O O O O Si O O O O Si O O O O Si Si Si O O O Si Si Si O O O O O O O Si O O O Si O O Si Si O O Hf Hf O Hf Hf O Hf O O O O O Hf O O O O Hf O O Hf Hf Hf Hf Hf O Hf O O Hf Hf O O O O O O O O Hf O O Hf O Hf O O O O O Hf O O Hf O O O O O Hf O O O O Hf O Hf O O O Hf O O O Mg O O O O O Sn O O Sn O Sn O Sn O Sn Sn Mg O O", "tags": "1110001010101101001111000100110001011100111010110101001111011100011100002121211222111211111221211111222121112222222222212111111221222111211212221111111111111111111111", "positions_angstrom": [[7.86, 0.192, 10.326], [1.625, 7.5, 10.041], [1.812, 7.758, 14.74], [3.056, 2.138, 5.281], [9.836, 2.84, 7.574], [6.588, 8.017, 8.53], [8.172, 3.887, 12.082], [6.633, 6.939, 7.326], [2.923, 8.244, 9.4], [5.746, 5.693, 6.838], [5.352, 3.51, 11.251], [9.728, 3.36, 6.019], [10.042, 9.268, 10.059], [5.76, 10.021, 11.841], [7.892, 8.933, 8.376], [3.374, 0.544, 12.038], [4.562, 0.267, 6.448], [6.863, 2.815, 7.514], [6.387, 6.25, 11.213], [2.814, 2.263, 14.195], [0.464, 9.747, 12.82], [6.532, 7.169, 9.893], [1.737, 2.535, 6.114], [1.404, 1.349, 7.191], [3.181, 6.99, 6.694], [0.771, 6.097, 10.031], [0.522, 5.616, 8.523], [4.098, 9.515, 7.315], [3.054, 7.399, 13.69], [3.807, 8.706, 10.673], [2.936, 9.624, 8.466], [5.341, 8.984, 8.204], [10.031, 4.957, 6.144], [1.494, 2.505, 11.998], [1.696, 6.51, 6.293], [0.503, 3.088, 10.829], [3.769, 8.805, 13.291], [1.024, 4.569, 13.984], [3.284, 7.019, 8.328], [5.412, 4.876, 8.2], [4.199, 9.609, 11.971], [0.572, 2.005, 9.635], [6.751, 3.077, 11.94], [1.871, 3.975, 6.883], [3.956, 3.168, 12.054], [6.883, 3.196, 5.919], [9.024, 2.807, 14.879], [2.929, 1.969, 12.604], [3.531, 8.483, 6.192], [10.417, 1.894, 14.608], [0.426, 2.668, 5.159], [5.307, 5.562, 15.12], [5.512, 3.273, 8.314], [0.095, 1.511, 8.146], [9.446, 3.355, 11.189], [7.756, 5.398, 11.608], [1.269, 4.598, 10.683], [10.025, 6.524, 10.93], [6.562, 4.777, 5.789], [6.036, 7.205, 12.426], [6.895, 8.79, 14.898], [8.834, 9.926, 9.236], [9.449, 0.382, 8.048], [4.343, 6.039, 6.114], [8.344, 2.953, 5.311], [7.37, 10.172, 11.788], [5.364, 2.766, 9.823], [6.813, 5.689, 14.497], [0.892, 5.282, 6.984], [4.426, 1.811, 6.072], [4.299, 2.592, 7.495], [5.72, 2.302, 5.224], [7.604, 1.632, 23.199], [0.769, 2.654, 19.524], [2.351, 0.488, 23.618], [0.774, 7.996, 19.452], [4.104, 1.638, 23.198], [5.868, 9.419, 20.01], [9.282, 10.182, 17.891], [2.348, 5.742, 23.626], [0.601, 2.891, 21.62], [9.351, 8.181, 23.568], [9.209, 10.128, 15.804], [0.277, 1.081, 18.353], [4.262, 2.743, 19.402], [5.856, 0.488, 23.622], [9.709, 3.769, 15.998], [1.884, 5.234, 16.248], [4.134, 6.382, 14.352], [7.499, 2.756, 19.496], [8.122, 1.153, 18.571], [0.599, 5.417, 21.812], [4.099, 6.892, 23.196], [2.158, 0.196, 17.79], [9.352, 9.549, 22.09], [6.039, 5.387, 18.266], [7.405, 8.084, 19.453], [5.915, 4.165, 19.986], [9.385, 5.066, 17.763], [1.814, 10.48, 15.838], [9.349, 5.74, 23.629], [0.601, 1.634, 23.199], [5.853, 9.553, 22.093], [5.832, 1.625, 19.946], [5.851, 5.744, 23.626], [4.888, 3.997, 15.108], [5.58, 7.034, 19.314], [2.272, 4.085, 19.98], [7.604, 0.166, 21.801], [5.851, 2.93, 23.573], [9.352, 2.926, 23.582], [2.35, 9.555, 22.09], [2.348, 8.183, 23.562], [0.6, 8.143, 21.609], [7.602, 6.889, 23.198], [0.6, 0.17, 21.804], [9.351, 4.299, 22.107], [7.611, 2.889, 21.62], [5.848, 8.184, 23.568], [9.58, 7.218, 13.612], [4.102, 8.144, 21.61], [4.118, 4.466, 18.207], [2.255, 5.264, 18.232], [0.662, 9.127, 17.842], [0.728, 3.782, 17.878], [1.281, 3.33, 15.662], [7.985, 6.368, 18.632], [7.606, 8.138, 21.612], [4.1, 5.416, 21.813], [7.549, 4.015, 17.865], [4.105, 0.17, 21.806], [5.851, 4.304, 22.104], [2.353, 2.929, 23.574], [2.627, 2.243, 16.749], [9.394, 3.693, 19.862], [8.665, 3.717, 13.596], [0.6, 6.891, 23.196], [2.678, 7.104, 18.882], [4.094, 8.459, 19.453], [9.35, 0.483, 23.62], [9.36, 9.004, 19.772], [7.603, 5.416, 21.812], [2.348, 4.302, 22.102], [4.103, 2.892, 21.616], [5.434, 6.177, 16.602], [9.68, 6.399, 16.328], [2.304, 4.733, 12.486], [2.579, 1.589, 19.351], [7.438, 9.273, 17.883], [8.101, 8.706, 12.068], [4.017, 9.838, 18.023], [2.355, 6.622, 12.476], [0.332, 10.357, 14.648], [2.273, 9.367, 19.99], [7.884, 0.592, 13.01], [10.076, 8.29, 11.81], [7.8, 1.987, 15.484], [4.426, 2.22, 15.786], [5.171, 1.982, 17.627], [7.52, 7.368, 13.752], [5.305, 0.725, 14.906], [7.21, 0.206, 14.851], [0.492, 6.297, 14.888], [5.995, 0.281, 18.446], [0.322, 6.142, 18.876], [5.237, 5.107, 11.037]]}, "run_times": ["melt and quench of 2 cells with the learned potential PET-MAD, 64 runs (166 atoms): 2,126 to 6,181 s each on 4 vCPUs (AMD EPYC, Intel Xeon).", "r²SCAN relaxation, 127 runs (166 atoms): 137 to 1,280 s each on 16 vCPUs (AMD EPYC, Intel Xeon).", "HSE06 single point, 4 runs (166 atoms): 487 to 764 s each on 16 vCPUs (AMD EPYC, Intel Xeon)."]}